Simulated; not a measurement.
{"formula": "K2Mn(SO4)2·2H2O", "space_group": "P-1", "property": "lattice thermal conductivity", "of": {"temperature_K": 600}, "method": {"name": "the phonons' Boltzmann equation with three-phonon, four-phonon and isotope scattering but none by spins, and wave-like tunnelling between branches, on forces from r²SCAN+U", "program": "The DFT code, phono3py 4.13 and FourPhonon 1.3, with our own scripts for the force constants", "known_error": "In our tests near 300 K, some in PBEsol, crystals that were too anharmonic for this method or had imaginary modes came out at 0.3 to 4 times the measured value."}, "notes": ["The forces are those of the antiferromagnetic state that was calculated, at 0 K. Heat that the spins carry is left out, and so is their scattering of phonons. That scattering would lower the lattice's part, above all where the spins are disordered. In our test at 300 K, MnF₂, MnO and MnTe, and NiO and Fe₂O₃ with a U, came out at 0.7 to 1.4 times their measured conductivities, but Cr₂O₃ at 3.4 times.", "An element's sites are numbered in the order in which the structure lists them.", "Wavevectors q are in the reciprocal axes of the conventional cell.", "The remaining notes are on the crystal's structure and ground state.", "In our tests on oxides of divalent Mn or Ni, the gap in r²SCAN with a U was mostly too narrow, by up to 1.8 eV.", "r²SCAN+U can choose the wrong magnetic order, or give one to a crystal that really has none."], "caution": "Some of these results are doubtful; see the notes after them.", "values": {"conductivity_W_per_m_K": null}, "structure": {"cell": {"a": 6.543, "b": 7.312, "c": 10.693, "alpha": 72.76, "beta": 74.07, "gamma": 69.93}, "sites": [["K", "2i", 0.2102, 0.249, 0.0994], ["K", "2i", 0.2635, 0.733, 0.43], ["Mn", "2i", 0.2465, 0.0321, 0.7496], ["H", "2i", 0.1616, 0.4315, 0.7173], ["H", "2i", 0.2638, 0.6563, 0.8612], ["H", "2i", 0.3694, 0.6769, 0.7082], ["H", "2i", 0.3659, 0.3355, 0.7923], ["S", "2i", 0.2559, 0.7748, 0.075], ["S", "2i", 0.2679, 0.2274, 0.4138], ["O", "2i", 0.0746, 0.3693, 0.36], ["O", "2i", 0.1113, 0.8752, 0.1846], ["O", "2i", 0.142, 0.6585, 0.0417], ["O", "2i", 0.1903, 0.1068, 0.5468], ["O", "2i", 0.235, 0.7271, 0.7721], ["O", "2i", 0.2931, 0.3187, 0.729], ["O", "2i", 0.3087, 0.9327, 0.9558], ["O", "2i", 0.3929, 0.087, 0.323], ["O", "2i", 0.4165, 0.3324, 0.4255], ["O", "2i", 0.4646, 0.6446, 0.1184]], "relaxed_in": "r²SCAN+U (U = 1.7 eV on Mn)", "starting_structure": "a measured one from the Crystallography Open Database"}, "ground_state": {"method": "r²SCAN+U", "program": "dft", "energy_above_hull_meV_per_atom": 0, "magnetic_order": "antiferromagnetic"}, "notes_on_the_results": {"notes": ["The conductivity isn't settled, since the calculation gives its phonons a mean width of 33.4% of their frequencies, counting none as over 100%, which is too wide for the method, whose limit is 8%. That width may be the method's error, since the crystal has stiff bonds, with phonons up to 3624 cm⁻¹, and where such bonds swing, as in a molecular ion, this method can overstate four-phonon scattering. Without four-phonon scattering, whose calculated rates are unsure once they are so high, the mean width would be 7.1%. The fitted force constants give no imaginary phonon.", "The solution itself came to 1.21 W/(m K), as a mean over directions. That and the figures below may be far off, and count as no values. In our tests, crystals that were too anharmonic mostly came out at 0.4 to 0.9 times their measured conductivities, but CuI at 4 times. The force constants were fitted to the forces in 142 randomly displaced supercells, with Born charges found by perturbation theory with PBEsol+U, on the crystal as relaxed in that, with a U of 3.9 eV on Mn.", "By direction, the solution came to 1.23 W/(m K) along a, 0.88 along b and 1.41 along c, and its principal values are 0.84, 1.36 and 1.43. The lowest lies 15° from b.", "The heat capacity is 2.78 MJ/(m³ K). In displacements as large as classical thermal motion's, the cubic forces are 22% of the harmonic ones. The strongest bonds set that figure, which says little of a loosely held atom. Over all the modes, most of which carry little heat, the phonons' widths are on average 33.4% of their frequencies, and would be 7.1% without four-phonon scattering. Four-phonon collisions make 55% of the scattering of those that carry the heat.", "Half of the heat is carried by phonons below 41 cm⁻¹, and nine tenths below 165, in a spectrum that reaches 3624 and whose widest gap runs from 1620 to 3312. Half is carried by free paths of over 2.1 nm, in modes that hold 0.44% of the heat capacity. Half is carried by phonons that are faster than 2.4 km/s, and half by those that live longer than 0.77 ps. These medians follow whichever modes still carry the heat, so more scattering can raise them.", "By frequency, in steps of 200 cm⁻¹ from zero, the shares of the heat are 91, 3, 0, 0, 0 and 4%, with 1% above 1200. By branch, counted from the lowest at each wavevector, the first 6 carry 26, 31, 12, 6, 1 and 1%, and the other 108 together 22%.", "These are the 8 modes with the largest shares of the heat on this mesh of 105 wavevectors, each with its number of equivalent wavevectors, its frequency, speed and lifetime, and their joint share: branch 2 at q = (0, 1/5, 0), ×2, 22 cm⁻¹, 2.5 km/s, 3.6 ps, 4.5%; branch 1 at q = (0, 0, 1/3), ×2, 24 cm⁻¹, 2.1 km/s, 4.0 ps, 4.3%; branch 2 at q = (1/7, 0, 0), ×2, 23 cm⁻¹, 3.1 km/s, 2.8 ps, 4.2%; branch 3 at q = (0, 1/5, 0), ×2, 44 cm⁻¹, 4.0 km/s, 0.99 ps, 3.3%; branch 2 at q = (0, 0, 1/3), ×2, 35 cm⁻¹, 3.1 km/s, 1.4 ps, 3.2%; branch 3 at q = (1/7, 0, 0), ×2, 40 cm⁻¹, 5.0 km/s, 0.80 ps, 3.2%; branch 4 at q = (0, 0, 1/3), ×2, 59 cm⁻¹, 4.6 km/s, 0.54 ps, 2.9%; branch 2 at q = (1/7, 1/5, 0), ×2, 31 cm⁻¹, 3.1 km/s, 1.4 ps, 2.7%. The modes nearest Γ also stand for the longer waves that the mesh misses, so their shares, and those of the lowest frequencies, depend on the mesh. The four-phonon rates are sampled at random, so the lifetime and share of a mode that is scattered mostly that way can be far off.", "It would be 22% higher without four-phonon scattering, the same with one isotope of each element, and the same by relaxation times. Tunnelling between modes gives 87% of it, or 1.1 W/(m K), which is left out of the shares of the heat above. Our own correction for the longest sound waves, which phono3py's mesh samples poorly, gives 3% of the conductivity. In grains of 100 nm, whose walls scatter every phonon, it is 1.21 W/(m K), or 100% as much. That includes 1.1 W/(m K) of tunnelling, which was calculated again with the walls' scattering added to the modes' widths. Of the heat in those grains, tunnelling aside, half is carried below 43 cm⁻¹ and nine tenths below 171, and the lowest three branches carry 68%. With tunnelling, the conductivity within such a grain is 1.22 W/(m K) along a, 0.88 along b and 1.40 along c. Tunnelling isn't calculated again for the mean values without four-phonon scattering and with one isotope of each element, but is held at 1.1 W/(m K).", "By the fitted force constants, the lowest optical mode at Γ is 65 cm⁻¹, with 47% of its kinetic energy on O (15% on O1 and 11% on O9) and 44% on K (43% on K2); and the lowest mode of the waves that double the cell, at q = (0, 0, 1/2), is 33 cm⁻¹, moving the atoms mostly along b, with 44% of its kinetic energy on O, 24% on K (19% on K1), 17% on S (15% on S1) and 14% on Mn. Under 40 cm⁻¹ the fit can be off by tens of cm⁻¹, and can hide a weak instability. A mode can be low because its atoms are heavy, so these shares needn't show which atom is held most loosely.", "At 600 K its phonons are strongly damped. Heat then also shifts their frequencies, which is left out, and can change the value by a third or more. The widths and the four-phonon share may be too high, and the conductivity too low, since the crystal has stiff bonds, with phonons up to 3624 cm⁻¹, and where such bonds swing, as in a molecular ion, this method can overstate four-phonon scattering. Hydrogen's zero-point motion is large, and its effect on the force constants is left out. In our test, r²SCAN gave LiH 1.5 times its measured conductivity, and NaH 3 times a pressed pellet's.", "A separate calculation of its harmonic spectrum, by frozen waves, found no imaginary mode at its own wavevectors."]}, "run_times": {"this_property": ["Drawing of randomly displaced supercells: 6 s on 4 vCPUs (AMD EPYC).", "r²SCAN+U single point, 146 runs (spin-polarised): from 15 s (114 atoms, 4 k-points) to 2.3 min (190 atoms, 6 k-points) on 16 vCPUs, summing to 1.8 h.", "PBEsol+U single point, 2 runs (38 atoms, spin-polarised): 11 s (24 k-points) and 36 s (90 k-points) on 16 vCPUs (AMD EPYC).", "PBEsol+U relaxation (38 atoms, 24 k-points, spin-polarised, 7 steps): 25 s on 16 vCPUs (AMD EPYC).", "PBEsol+U single point with band energies, 2 runs (38 atoms, 90 k-points, spin-polarised): 79 s (bands at 37 k-points) and 2.5 min (bands at 114 k-points) on 16 vCPUs.", "PBEsol+U DFPT permittivity and Born charges with their ground state (38 atoms, 18 k-points, further k-points of its own for the field's response, spin-polarised): 1.7 min on 16 vCPUs (Intel Xeon).", "phono3py and FourPhonon, phonon Boltzmann transport with three-phonon scattering and randomly sampled four-phonon processes, after a fit of force constants to given forces (38 atoms, 105 three-phonon q-points): 52 min on 32 vCPUs (Intel Xeon).", "Together these used 59 vCPU-hours."]}}